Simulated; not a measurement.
{"material": "amorphous Si₅₂B₄₈ oxide", "nominal_atomic_percent": {"B": 17.39, "O": 63.77, "Si": 18.84}, "how_its_cells_were_made": "The learned potential PET-MAD-S 1.6 cooled 6 melts of about 101 atoms (starting temperature 4300 to 4500 K) at 120 K/ps, with its pressure corrected to DFT's, to 45% of their starting temperature, and then to 300 K in a few ps. VASP, in r²SCAN+rVV10 without spin, then relaxed each glass's atoms and volume at 0 K. Springs kept the hot anions from pairing. So fast a quench leaves more disorder than a real glass has, and the composition may really crystallise or unmix.", "caution": "Some of these results are doubtful; see the notes after them.", "cells": 6, "density": {"method": "The volume that VASP's r²SCAN+rVV10 gave after the learned potential's quench.", "known_error": "It was 4% from the measured density (root mean square) in 45 oxide glasses and dense films.", "caution": "Some of these results are doubtful; see the notes after them.", "g_per_cm3": 2.04, "notes_on_the_results": {"caution": ["In cell 6, 10% of the volume lies over 2.2 Å from any atom, where another cell of this glass has 4%. Such holes can put the density, the conductivity and the dielectric constants far under a dense film's."]}}, "thermal_conductivity": {"method": "Calculated by the harmonic theory of Allen and Feldman, in r²SCAN+rVV10 without spin, by our plane-wave PAW DFT code. That relaxed each cell's atoms again at its volume, to 0.003 eV/Å, and found its force constants by perturbation theory, at 500 eV and Γ. They were interpolated to 4×4×4 wavevectors, with the long-ranged forces of the Born charges. A mode's diffusivity sums its couplings to the others by the heat flux, and we gave that sum's delta function a Gaussian's standard deviation of 1.7 to 1.8 meV, which is four spacings of the lower half of the modes. The modes have Bose–Einstein statistics, and the structure is frozen at every temperature. Anharmonicity, the long free paths of sound waves, any electrons' heat and a film's interfaces are left out.", "known_error": "It usually reads low, and it failed its check on films. For about 55 bulk oxide glasses at room temperature, it gave a median 0.8 of the measured value, and 0.65 to 1.1 for eight in ten. About a quarter of those were measured as diffusivities, which we multiplied by our own heat capacities. For 19 oxide and nitride films the median was 0.8 too, but that range was 0.5 to 1.6, and it predicted the changes between one laboratory's films no better than assuming none. In–Zn and In–Ga–Zn oxides read 0.45 to 0.75, and no oxide of Hf or Zr could be checked. Other temperatures are nearly unchecked, and the cold values can be much lower still, as Si₃N₄'s was at 100 K.", "numerical_tests": "In tests on three to fourteen oxide cells each, other k-points, a higher cutoff or HSE06 moved the value at 300 K by under 2%. Twice the atoms moved Al₂O₃'s by 2%, and SiO₂'s by −1 ± 8%. VASP's force constants, with our own sum, agreed within 3% in two cells.", "at_300_k_w_per_m_k": 0.682, "its_standard_error_over_the_cells": 0.03, "by_cell_at_300_k_w_per_m_k": {"1": 0.763, "2": 0.684, "3": 0.742, "4": 0.636, "5": 0.683, "6": 0.587}, "thermal_diffusivity_at_300_k_mm2_per_s": 0.424, "by_temperature_w_per_m_k": {"100 K": 0.342, "150 K": 0.466, "200 K": 0.557, "250 K": 0.627, "300 K": 0.682, "400 K": 0.765, "500 K": 0.821, "600 K": 0.861}}, "minimum_thermal_conductivity": {"method": "Cahill and Pohl's formula, for comparison, with the speeds of sound from Voigt's averages of VASP's r²SCAN+rVV10 elastic constants. For those a learned potential proposed how the ions follow a strain.", "known_error": "For about 75 oxides and nitrides, the value at 300 K was a median 1.0 times the measured one, and 0.7 to 1.6 for eight in ten. Such cells' Young's moduli average about a fifth under the measured ones, so the speeds are probably a tenth low.", "longitudinal_and_transverse_speeds_km_per_s": [4.65, 2.72], "at_300_k_w_per_m_k": 0.87, "at_high_temperature_w_per_m_k": 0.96}, "thermodynamics": {"method": "Our harmonic sums over the same r²SCAN+rVV10 modes of our DFT code, at constant volume.", "known_error": "They weren't checked against measurements. They leave out anharmonicity, expansion, the glass transition and the configurational entropy.", "heat_capacity_j_per_g_k": {"100 K": 0.297, "150 K": 0.445, "200 K": 0.575, "250 K": 0.69, "300 K": 0.79, "400 K": 0.95, "500 K": 1.07, "600 K": 1.15}, "vibrational_entropy_at_300_k_j_per_k_and_mole_of_atoms": 13.8, "zero_point_energy_mev_per_atom": 116.0}, "vibrations": {"method": "Our sums over the same harmonic r²SCAN+rVV10 modes and Allen–Feldman diffusivities of our DFT code, with the cells pooled. A participation ratio is 1 where all atoms share a mode's energy equally.", "known_error": "They weren't checked against measurements. In four cells of various glasses, VASP's wavenumbers agreed within about 5 cm⁻¹ (root mean square). So small a cell describes the lowest band poorly, and overstates a localised mode's participation ratio.", "columns": ["per cent of the modes", "their mean diffusivity in mm²/s", "per cent of the conductivity at 300 K", "their mean participation ratio at Γ", "per cent of the infrared intensity at Γ, by the Born charges of every cell"], "by_wavenumber_per_cm": {"0 to 100": [7.7, 0.692, 22.7, 0.45, 0.0], "100 to 200": [10.6, 0.541, 23.6, 0.41, 0.1], "200 to 300": [9.3, 0.491, 17.6, 0.41, 0.4], "300 to 400": [10.0, 0.4, 13.7, 0.43, 1.9], "400 to 500": [9.3, 0.31, 8.6, 0.41, 4.9], "500 to 600": [6.1, 0.243, 3.7, 0.35, 2.8], "600 to 700": [7.9, 0.236, 3.7, 0.24, 3.4], "700 to 800": [5.8, 0.289, 2.7, 0.29, 2.8], "800 to 900": [4.9, 0.169, 1.1, 0.23, 4.1], "900 to 1000": [5.6, 0.125, 0.7, 0.19, 8.8], "1000 to 1100": [5.2, 0.143, 0.5, 0.13, 16.8], "1100 to 1200": [5.4, 0.178, 0.5, 0.15, 12.1], "1200 to 1300": [2.0, 0.109, 0.1, 0.08, 9.1], "1300 to 1400": [5.2, 0.266, 0.4, 0.14, 21.1], "1400 to 1500": [3.8, 0.352, 0.3, 0.13, 9.5], "1500 to 1600": [0.6, 0.242, 0.0, 0.09, 1.6], "1600 to 1700": [0.1, 0.024, 0.0, 0.03, 0.2], "2000 to 2100": [0.1, 0.008, 0.0, 0.02, 0.3]}}, "dielectric_response": {"method": "Perturbation theory in r²SCAN+rVV10 by our DFT code, on a shifted 2×2×2 mesh, with the ions' part from the harmonic modes at Γ. One soft mode can dominate that part in a cell, so these are medians over every cell.", "known_error": "These weren't themselves checked against measurements. In 356 oxide cells both constants were a median 2% above those of a method in VASP, whose static constant erred by about 25% against measured oxides. That one was 1.6 to 1.8 times too high for five of nine films with much La or Zr, and only 0.4 to 0.6 of the four highest measured constants, those of Nb₂O₅, SrTa₂O₆, LaLuO₃ and a bismuth borate.", "electronic_dielectric_constant": 2.11, "static_dielectric_constant": 3.48, "mean_born_charges_e": {"B": 2.18, "O": -1.55, "Si": 3.21}}, "notes_on_the_results": {"caution": ["In these cells, as last relaxed in r²SCAN+rVV10 by our DFT code, boron has only two neighbours within 2 Å at 2 of 106 sites. The learned potential's fast quench often leaves such atoms, which a real glass needn't have. In r²SCAN+rVV10, cells with them typically have a harmonic mode at 1,800 to 2,100 cm⁻¹, which cells without them lack."]}, "run_times": ["r²SCAN+rVV10 relaxation, perturbation theory with a field and Allen–Feldman sums in our DFT code, 6 runs (97 to 102 atoms): 384 to 715 s each on 16 vCPUs (AMD EPYC)."]}